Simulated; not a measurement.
{"formula": "SrRhF6", "space_group": "P-1", "property": "relaxed structure and formation energy", "method": {"name": "r²SCAN", "program": "dft", "known_error": "On oxides and halides in our tests, it missed measured formation enthalpies by 0.07 eV per atom and volumes by 1% on average. Its competing phases and elements may have used one too. Put on one zero, their energies agreed within 0.13 meV per atom in nine of ten, but about one magnetic run in fifty ended in another state."}, "notes": ["A learned potential took the relaxation's first steps, and DFT finished it. No distortion of lower symmetry was looked for, except any that an order of spins or orbitals brings, so the crystal may be unstable against one.", "The hull is built from a list of measured and predicted phases of these elements, in the same method. Most of those were relaxed by a learned potential and then loosely by DFT, which in a few left the potential's cell as it was.", "In our tests the cohesive energies of 22 transition metals missed by 0.4 eV per atom on average, and a compound carries its elements' errors in proportion.", "A label such as F1 counts that element's sites, in the structure's order.", "The formation energy is relative to fcc Sr (ferromagnetic in r²SCAN, unlike the real metal; the moments lower that metal by about 8 meV per Sr atom), fcc Rh and F₂ molecules.", "The calculation leaves out spin–orbit coupling, which is strong on Rh, and can change or remove the moments, and with them the order and any gap.", "r²SCAN can choose the wrong magnetic order, or give one to a crystal that really has none."], "caution": "Some of these results are doubtful; see the notes after them.", "structure": {"cell": {"a": 4.606, "b": 4.765, "c": 4.798, "alpha": 97.97, "beta": 97.88, "gamma": 98.38}, "sites": [["Sr", "1a", 0, 0, 0], ["Rh", "1h", 0.5, 0.5, 0.5], ["F", "2i", 0.1606, 0.5636, 0.2594], ["F", "2i", 0.2593, 0.1648, 0.5657], ["F", "2i", 0.4377, 0.7481, 0.8381]], "relaxed_in": "r²SCAN", "before_relaxation": {"source": "a calculated one from the Materials Project", "space_group": "R-3m", "cell": {"a": 7.208, "c": 6.952}, "sites": [["Sr", "3a", 0, 0, 0], ["Rh", "3b", 0, 0, 0.5], ["F", "18h", 0.1209, 0.8791, 0.6698]]}}, "values": {"formation_energy_eV_per_atom": -2.717, "energy_above_hull_meV_per_atom": 0, "cohesive_energy_eV_per_atom": 4.28, "band_gap_eV": 0.49, "gap_is_direct": false, "least_direct_gap_eV": 0.51, "density_g_per_cm3": 4.97, "volume_Å3_per_atom": 12.73, "magnetic_order": "ferromagnetic", "kind_of_order_is_decided_in_this_method": false, "net_moment_μB_per_formula_unit": 1.0, "dimensions_of_bonding": 3, "is_polar": false, "nearest_neighbours_Å": {"Rh–F": 1.9, "Sr–F": 2.64}, "neighbours": {"Sr": "12 F at 2.64 to 2.77 Å [SrF₁₂ cuboctahedron]", "Rh": "6 F (4 at 1.90 and 2 at 1.95 Å) [RhF₆ octahedron, angles 84 to 96°]", "F1": "1 Rh at 1.90 Å and 2 Sr at 2.71 and 2.75 Å", "F2": "1 Rh at 1.90 Å and 2 Sr at 2.69 and 2.77 Å", "F3": "1 Rh at 1.95 Å and 2 Sr at 2.64 and 2.65 Å"}, "shortest_distances_of_other_pairs_Å": {"Sr–Rh": 3.47}, "lowest_mixture_of_other_formulas": [{"formula": "Sr2RhF8", "space_group": "C2/m", "share_of_atoms": 0.458, "formation_energy_eV_per_atom": -3.113, "structure_is_from": "Alexandria"}, {"formula": "SrRhF7", "space_group": "P-1", "share_of_atoms": 0.375, "formation_energy_eV_per_atom": -2.486, "structure_is_from": "our own calculations"}, {"formula": "RhF3", "space_group": "R-3c", "share_of_atoms": 0.167, "formation_energy_eV_per_atom": -1.811, "structure_is_from": "the Materials Project"}], "energy_above_that_mixture_meV_per_atom": -56}, "notes_on_the_results": {"notes": ["The crystal's relaxation began in space group R-3m with 8 atoms in the primitive cell, and didn't keep that symmetry.", "Through its 12 F, Sr shares faces with 2 Rh, edges with 6 Sr, and corners with 6 Rh. Through its 6 F, Rh shares faces with 2 Sr, and corners with 6 Sr.", "Another structure of this formula, one built by analogy with a form of BaIrF₆, in space group R-3, is level with the crystal, and has nearly the same volume.", "Another structure of this formula, one from the Materials Project in space group R-3m, lies 5 meV per atom above the crystal, which counts as a tie, and its volume is about 3% larger.", "The magnetic order is undecided, since an order that lay near or below parallel spins in rougher runs has no final run on this structure.", "The band gap is indirect, from a point near k = (0.05, −0.33, 0.54) to a point near k = (0.3, −0.37, 0.26). Both edges of the gap belong to the minority spin. The least direct gap within one spin lies at the zone-boundary point k = (0, 0.5, −0.5). Here k is in the reciprocal axes of the conventional cell.", "Without a U, the gap in r²SCAN of a compound with moments on an open d shell can be several times too narrow."]}, "run_times": {"relaxation_and_ground_state": ["r²SCAN single point, 9 runs (spin-polarised): from 8 s (8 atoms, 160 k-points, light settings) to 44 s (16 atoms, 175 k-points, light settings) on 4 vCPUs, summing to 2.5 min.", "r²SCAN single point, 2 runs (spin-polarised): 8 s (8 atoms, 1,008 k-points) and 14 s (32 atoms, 108 k-points, light settings) on 16 vCPUs (AMD EPYC).", "r²SCAN relaxation (8 atoms, 325 k-points, spin-polarised, 6 steps): 2.6 min on 4 vCPUs (Intel Xeon Platinum 8175M).", "r²SCAN single point, 5 runs: from 7 s (8 atoms, 7×7×7 k-mesh, light settings) to 32 s (16 atoms, 256 k-points, spin-polarised) on 4 vCPUs, summing to 79 s.", "r²SCAN single point, 9 runs (spin-polarised): from 10 s (8 atoms, 420 k-points) to 39 s (32 atoms, 128 k-points) on 16 vCPUs (AMD EPYC), summing to 3.5 min.", "r²SCAN single point (32 atoms, 128 k-points, spin-polarised): 4 s on one H100 GPU.", "r²SCAN relaxation, 3 runs (spin-polarised): from 10 s (16 atoms, 108 k-points, 7 steps) to 62 s (32 atoms, 54 k-points, 13 steps) on 16 vCPUs (AMD EPYC), summing to 99 s.", "r²SCAN relaxation (8 atoms, 196 k-points, spin-polarised, 12 steps): 40 s on 4 vCPUs (AMD EPYC).", "r²SCAN single point with band energies, 2 runs (8 atoms, 420 k-points, spin-polarised): 37 s (bands at 53 k-points) and 43 s (bands at 652 k-points) on 4 vCPUs (Intel Xeon).", "Together these used 2.0 vCPU-hours and 4 s of an H100."]}}